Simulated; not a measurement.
{"formula": "Sc4GaN2S", "space_group": "P-6m2", "property": "relaxed structure and formation energy", "method": {"name": "r²SCAN", "program": "dft", "known_error": "On compounds other than oxides and halides in our tests, it missed measured formation enthalpies by 0.06 eV per atom and volumes by 1.6% on average. Its competing phases and elements may have used any of our builds. Put on one zero, their energies agreed within 0.13 meV per atom in nine of ten, but about one magnetic run in fifty ended in another state."}, "notes": ["A learned potential took the relaxation's first steps, and DFT finished it. No distortion of lower symmetry was looked for, except any that an order of spins or orbitals brings, so the crystal may be unstable against one.", "The hull is built from a list of measured and predicted phases of these elements, in the same method. Most of those were relaxed by a learned potential and then loosely by DFT, which in a few left the potential's cell as it was.", "In our tests the cohesive energies of 22 transition metals missed by 0.4 eV per atom on average, and a compound carries its elements' errors in proportion.", "The states at the Fermi level are averaged over about 0.1 eV.", "A label such as Sc1 counts that element's sites, in the structure's order.", "Our list of phases has no other structure of this formula, so none was compared."], "values": {"formation_energy_eV_per_atom": -1.723, "energy_above_hull_meV_per_atom": 79, "cohesive_energy_eV_per_atom": 5.66, "band_gap_eV": 0.0, "states_at_fermi_level_per_eV_per_atom": 0.4, "unenhanced_sommerfeld_coefficient_mJ_per_K2_per_mol_of_atoms": 0.93, "density_g_per_cm3": 4.26, "volume_Å3_per_atom": 15.09, "magnetic_order": "none", "dimensions_of_bonding": 3, "is_polar": false, "nearest_neighbours_Å": {"Sc–N": 2.24, "Sc–S": 2.6, "Sc–Ga": 2.92}, "neighbours": {"Sc1": "3 N at 2.24 Å, 3 S at 2.60 Å and 10 Sc (3 at 3.07, 6 at 3.30 and 1 at 3.54 Å) [ScN₃S₃ octahedron, angles 79 to 95°]", "Sc2": "3 N at 2.27 Å, 3 Ga at 2.92 Å and 9 Sc (3 at 3.07 and 6 at 3.30 Å)", "Ga": "6 Sc at 2.92 Å and 6 Ga at 3.30 Å [anticuboctahedron]", "N": "6 Sc (3 at 2.24 and 3 at 2.27 Å)", "S": "6 Sc at 2.60 Å"}, "lowest_mixture_of_other_formulas": [{"formula": "ScN", "space_group": "Fm-3m", "share_of_atoms": 0.5, "formation_energy_eV_per_atom": -2.18, "structure_is_from": "the Materials Project"}, {"formula": "Sc2GaS", "space_group": "Cmcm", "share_of_atoms": 0.5, "formation_energy_eV_per_atom": -1.424, "structure_is_from": "Alexandria"}], "energy_above_that_mixture_meV_per_atom": 79}, "structure": {"cell": {"a": 3.301, "c": 12.795}, "sites": [["Sc", "2g", 0, 0, 0.3617], ["Sc", "2h", "1/3", "2/3", 0.1733], ["Ga", "1a", 0, 0, 0], ["N", "2i", "2/3", "1/3", 0.2701], ["S", "1d", "1/3", "2/3", 0.5]], "relaxed_in": "r²SCAN", "before_relaxation": {"source": "a calculated one from the Open Quantum Materials Database", "space_group": "P-6m2", "cell": {"a": 3.293, "c": 12.862}, "sites": [["Sc", "2g", 0, 0, 0.3619], ["Sc", "2h", "1/3", "2/3", 0.1739], ["Ga", "1a", 0, 0, 0], ["N", "2i", "2/3", "1/3", 0.2689], ["S", "1d", "1/3", "2/3", 0.5]]}}, "notes_on_the_results": {"notes": ["Through its 3 N and 3 S, Sc1 shares a face with 1 Sc, edges with 9 Sc, and corners with 9 Sc (Sc–N/S–Sc 137 to 179°). Through its 3 N, Sc2 shares edges with 3 Sc, and corners with 9 Sc (Sc–N–Sc 93 to 179°). That count leaves out Ga.", "The formation energy is relative to hcp Sc (ferromagnetic in r²SCAN, unlike the real metal; the moments lower that metal by about 40 meV per Sc atom), α-Ga, N₂ molecules and orthorhombic S₈.", "No lower state came from starting with parallel spins."]}, "run_times": {"relaxation_and_ground_state": ["The learned potential PET-MAD, first guess at the structure, which DFT may not use (8 atoms): 13 s on 4 vCPUs (AMD EPYC).", "r²SCAN single point, 5 runs (8 atoms): from 8 s (363 k-points, light settings) to 21 s (98 k-points, spin-polarised) on 4 vCPUs (AMD EPYC), summing to 73 s.", "r²SCAN relaxation (8 atoms, 363 k-points, 5 steps): 17 s on 4 vCPUs (AMD EPYC).", "r²SCAN relaxation (8 atoms, 900 k-points, 4 steps): 11 s on 16 vCPUs (AMD EPYC).", "r²SCAN single point with band energies (8 atoms, 432 k-points, bands at 184 k-points): 21 s on 4 vCPUs (AMD EPYC).", "Together these used 11 vCPU-minutes."]}}